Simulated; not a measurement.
{"formula": "Mn2RhTe6", "space_group": "P-31m", "property": "electric field gradients and quadrupole couplings", "method": {"name": "r²SCAN+rVV10", "program": "dft", "known_error": "In our tests on 74 crystals, none a known magnet or with a U, 83 quadrupole couplings lay typically 10% from the measured ones, but small ones can be far off, and in four salts with nearly degenerate d orbitals Fe's Mössbauer splittings were mostly 1.6 to 3 times too large."}, "notes": ["The gradients are for atoms at rest. Vzz is the tensor's principal value of largest size. A coupling is the size of eQVzz/h, for the isotope's tabulated quadrupole moment Q (Stone, IAEA, INDC(NDS)-0833, 2021).", "Spin–orbit coupling is left out, which can move the gradients at and beside Te. In our tests it moved some heavy elements' by next to nothing, and Bi's in Bi₂Se₃ by over half.", "The gradients are those of the magnetic state, whose order, uneven filling of the orbitals or slight distortion can give a site a gradient or an asymmetry that the structure's symmetry forbids. Where it makes a site's atoms differ, the largest is given. An NQR line leaves out the hyperfine field of that order, which would split it.", "The remaining notes are on the crystal's structure and ground state.", "r²SCAN+rVV10 can give a metal moments that are too large, or that the real one lacks, and can choose the wrong order."], "caution": "Some of these results are doubtful; see the notes after them.", "values": {"sites": {"Mn": {"Vzz_1e21_V_per_m2": 1.07, "asymmetry": 0.0, "Vzz_axis": "along c", "isotope": "55Mn", "quadrupole_coupling_size_MHz": 8.54, "highest_NQR_line_MHz": 2.56}, "Rh": {"Vzz_1e21_V_per_m2": 1.3, "asymmetry": 0.0}, "Te": {"Vzz_1e21_V_per_m2": 6.77, "asymmetry": 0.82}}}, "structure": {"cell": {"a": 6.844, "c": 5.699}, "sites": [["Mn", "2c", "1/3", "2/3", 0], ["Rh", "1a", 0, 0, 0], ["Te", "6k", 0.3286, 0, 0.2497]], "relaxed_in": "r²SCAN+rVV10", "starting_structure": "a calculated one from the Alexandria database"}, "ground_state": {"method": "r²SCAN+rVV10", "program": "dft", "energy_above_hull_meV_per_atom": 26, "magnetic_order": "antiferromagnetic"}, "notes_on_the_results": {"notes": ["By Löwdin's projections, Mn's d orbitals hold 5.51 electrons, and dxy + dx²−y² − (dxz + dyz)/2 − dz² is 0.00, with z along the axis of Vzz. These counts move charge from anions to cations, so they compare only between sites with like neighbours, and to about 0.03 electron. A positive imbalance makes Vzz more positive, but uneven p orbitals, which aren't counted, often outweigh it.", "At Rh and Te, a coarser mesh of k-points may change the gradient by up to a quarter, or by 0.04 × 10²¹ V/m² where it is small.", "Where the asymmetry is near 1, Vzz's sign and axis say little."]}, "run_times": {"this_property": ["r²SCAN+rVV10 single point with electric field gradients, 2 runs (18 atoms, spin-polarised): 55 s (320 k-points) and 80 s (600 k-points) on 16 vCPUs (AMD EPYC).", "r²SCAN+rVV10 single point (18 atoms, 320 k-points, spin-polarised): 62 s on 16 vCPUs (AMD EPYC).", "Together these used 53 vCPU-minutes."]}}